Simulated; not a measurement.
{"formula": "RbNaZn2P2", "space_group": "P-3m1", "property": "point defect", "of": {"defect": "Rb vacancy"}, "method": {"name": "DD-RSH-CAM supercell at one k-point, with the atoms held where r²SCAN left them after a search in PBEsol, and corrected for its size", "program": "VASP 6.6.1, with our DFT code for the band gap and the permittivities, and pydefect 0.10.1 for the correction"}, "notes": ["Charges from +1 to −1 were calculated, in a supercell of 54 atoms whose images lie 11.9 Å apart. There, at one mean-value k-point, away from Γ, VASP relaxed five defect structures with PBEsol, and then, with r²SCAN, the best at each charge that the defect held. A relaxation stops, often at its first step in the second functional, once it is predicted to gain under 4 meV more in the first or 8 meV in the second, and that gain is counted. One that runs out of steps may have up to 50 meV left. The size correction (after Kumagai and Oba) uses a static permittivity of 8.8 to 13.1 by axis.", "A shallow level's depth isn't the hybrid's own, since the model takes its mass and permittivity from the study in r²SCAN.", "The remaining notes are on the crystal's structure and ground state.", "The gap in r²SCAN is typically 20 to 30% too narrow, by our tests."], "caution": "Some of these results are doubtful; see the notes after them.", "values": {"host_band_gap_eV": 1.82, "stable_charges": [0, -1], "transition_levels": [{"charges": "0/-1", "above_valence_band_eV": 0.04, "below_conduction_band_eV": 1.77, "kind": "shallow acceptor"}]}, "structure": {"cell": {"a": 4.046, "c": 9.678}, "sites": [["Rb", "1a", 0, 0, 0], ["Na", "1b", 0, 0, 0.5], ["Zn", "2d", "1/3", "2/3", 0.2854], ["P", "2d", "1/3", "2/3", 0.7206]], "relaxed_in": "r²SCAN", "starting_structure": "a calculated one from the Open Quantum Materials Database"}, "ground_state": {"method": "r²SCAN", "program": "our DFT code", "energy_above_hull_meV_per_atom": 0, "magnetic_order": "none"}, "notes_on_the_results": {"notes": ["VASP then ran DD-RSH-CAM on two of the defect's structures and on the perfect cell, with the atoms held. Those are the states that were stable in r²SCAN or might become so, and the hybrid hasn't tested any other charge. The valence-band top is the perfect cell's highest level, moved by r²SCAN's step from its k-point to the true top, and the gap of 1.8 eV is DD-RSH-CAM's by our DFT code. DD-RSH-CAM's share of exact exchange falls from 100% at short range to 14% at long range, which is the inverse of the crystal's electronic permittivity, and is half way between at 0.4 Å.", "As the Fermi level rises through the gap, the defect's charge goes from 0 to −1. (0/−1) is shallow: no deeper state of its hole was found, and a hydrogen-like model with a calculated band mass of 0.43 free-electron masses binds it by roughly 0.045 eV. No positive state was found to be stable in the gap.", "Counting from the valence-band top, the study from r²SCAN's energies, in HSE06's gap of 1.6 eV, has (0/−1) shallow, about 0.045 eV from the valence-band top by a hydrogen-like model.", "At a charge of −1, its 6 nearest P (at first 3.57 Å away) move about 0.1 Å outwards, its 6 nearest Zn (at first 3.62 Å away) move by under 0.05 Å on average, and its 6 nearest Rb (at first 4.05 Å away) move about 0.15 Å inwards.", "In DD-RSH-CAM some of the charge is in a band at a charge of 0, so that state is left out.", "These further numbers aren't settled. A state at a charge of 0 isn't counted, since some of the charge is in a band. If it is counted, then by DD-RSH-CAM's own states, at 0 and −1, (0/−1) lies 0.06 eV inside the valence band. The energy of so spread a hole depends on the cell. At its one k-point, the perfect crystal's highest filled level lies 0.45 eV below the valence-band top, and the hole gains up to 0.23 eV by exchange with itself."], "on_the_method": {"known_error": "This sort of defect wasn't checked systematically, but donors' levels deeper than 0.1 eV were 0.4 eV from measured ones on average, and anion vacancies' 0.2 eV."}}, "run_times": {"this_property": ["Our DFT code, r²SCAN DFPT permittivity and Born charges with their ground state (6 atoms, 243 k-points, 576-point k-mesh for the density and further k-points of its own for the field's response): 46 s on 16 vCPUs (Intel Xeon).", "Our DFT code, RPA@r²SCAN dielectric matrix at one q-point with its ground state (6 atoms, 4 k-points, 1,232 empty bands, 150 eV screening cutoff): 7 s on 16 vCPUs (Intel Xeon).", "Our DFT code, DD-RSH-CAM single point (6 atoms, 144 k-points): 35 s on 16 vCPUs (Intel Xeon).", "Our DFT code, DD-RSH-CAM's screened stand-in single point with band energies (6 atoms, 144 k-points, bands at 4 k-points): 80 s on 16 vCPUs (Intel Xeon).", "Our DFT code, r²SCAN single point (6 atoms, 72 k-points): 6 s on 4 vCPUs (Intel Xeon).", "Our DFT code, HSE06 single point with band energies (6 atoms, 144 k-points, bands at 4 k-points): 75 s on 16 vCPUs (Intel Xeon).", "Our DFT code, r²SCAN single point with band energies (6 atoms, 144 k-points, bands at 4 k-points): 6 s on 4 vCPUs (Intel Xeon).", "Our DFT code, r²SCAN DFPT Γ-point phonons, permittivity and Born charges with their ground state (6 atoms, 243 k-points, 576-point k-mesh for the density and further k-points of its own for the field's response): 56 s on 16 vCPUs (Intel Xeon).", "pydefect, finite-size charge corrections, 6 runs: 2 to 3 s each on 4 vCPUs (AMD EPYC), summing to 14 s.", "Its runs, timed or not, include those on the perfect crystal, and the semilocal search for the defect's structures."]}}